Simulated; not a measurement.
{"formula": "Ni5Rh4Ir", "space_group": "C2/m", "property": "magnetic moments under pressure", "method": {"name": "r²SCAN, from cells of slightly less and more volume with the shape and atoms relaxed, at 0 K", "program": "dft", "known_error": "In our tests of r²SCAN on three strongly magnetic metals, the net moment's fall with pressure was within 12% of the measured one in two of them, but three times too small in YFe₂, and in 29 crystals whose d ln m/d ln V was 1 or more, another meta-GGA found no magnetic order in half, and typically differed by a factor of two in the rest."}, "notes": ["The values leave out spin–orbit coupling.", "The remaining notes are on the crystal's structure and ground state.", "r²SCAN can give a metal moments that are too large, or that the real one lacks, and can choose the wrong order."], "structure": {"cell": {"a": 13.331, "b": 3.678, "c": 5.169, "beta": 101.54}, "sites": [["Ni", "2a", 0, 0, 0], ["Ni", "4i", 0.2018, 0, 0.1017], ["Ni", "4i", 0.4009, 0, 0.7033], ["Rh", "4i", 0.2005, 0, 0.6003], ["Rh", "4i", 0.4001, 0, 0.1878], ["Ir", "2c", 0, 0, 0.5]], "relaxed_in": "r²SCAN", "starting_structure": "a calculated one from the Alexandria database"}, "values": {"log_moment_slope_with_log_volume": 2.03, "hydrostatic_bulk_modulus_GPa": 238}, "ground_state": {"method": "r²SCAN", "program": "dft", "energy_above_hull_meV_per_atom": 39, "magnetic_order": "ferromagnetic"}, "notes_on_the_results": {"notes": ["With 2% less and more volume (steps of 0.02 in ln V), and the shape and atoms relaxed, in the same magnetic order, the pressure changes by +5.00 and −4.50 GPa, which is a bulk modulus of 238 GPa. Each 1% of volume changes a by 0.35%, b by 0.31% and c by 0.33%, and the angles too.", "The integral of the spin density's size, which is 0.83 μB per atom, changes by −3.99% when squeezed and by +4.15% when stretched, so d ln m/d ln V is 2.03. The net moment changes by −0.277 and +0.289 μB per formula unit."]}, "run_times": {"this_property": ["r²SCAN relaxation in a fixed cell, 7 runs (10 atoms, 756 k-points, spin-polarised): from 33 s (1 step) to 1.9 min (4 steps) on 16 vCPUs, summing to 7.9 min."]}}